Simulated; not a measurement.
{"formula": "RbHgAuSe2", "space_group": "P2/c", "property": "effective masses", "method": {"name": "r²SCAN+rVV10 without spin–orbit coupling or phonons, as the bare bands' conductivity masses, averaged over each edge's carriers at 300 K", "program": "The DFT code and BoltzTraP2 26.3.1", "known_error": "In our tests against HSE06 with spin–orbit coupling, r²SCAN's mean masses were 8% off for the electrons of 12 semiconductors and 13% off for the holes of nine, which were mostly too light."}, "notes": ["A carrier's mass is the harmonic mean over directions.", "The distance to the next band is the least at one k-point, among the states within 0.1 eV of the edge.", "Spin–orbit coupling on its heavy atoms can change the masses markedly.", "Coordinates of k are in the reciprocal axes of the conventional cell.", "The remaining notes are on the crystal's structure and ground state.", "The gap in r²SCAN+rVV10 is typically 20 to 30% too narrow, by our tests."], "structure": {"cell": {"a": 7.13, "b": 6.034, "c": 7.304, "beta": 107.99}, "sites": [["Rb", "2e", 0, 0.2885, 0.25], ["Hg", "2f", 0.5, 0.0153, 0.25], ["Au", "2b", 0.5, 0.5, 0], ["Se", "4g", 0.2612, 0.2028, 0.9265]], "relaxed_in": "r²SCAN+rVV10", "starting_structure": "a calculated one from the Alexandria database"}, "values": {"electron_mass_mₑ": 0.37, "electron_masses_by_direction_mₑ": {"at 20° from the normal to the bc plane": 0.22, "at 20° from c": 0.41, "along b": 1.0}, "electron_density_of_states_mass_mₑ": 0.43, "effective_density_of_conduction_states_at_300_K_per_cm3": 7.1e+18, "conduction_bottom_at": "Γ", "distance_to_the_next_conduction_band_eV": 0.18, "hole_mass_mₑ": 0.68, "hole_masses_by_direction_mₑ": {"at 4° from the normal to the bc plane": 0.53, "along b": 0.55, "at 4° from c": 1.4}, "hole_density_of_states_mass_mₑ": 0.72, "effective_density_of_valence_states_at_300_K_per_cm3": 1.5e+19, "valence_top_at": "zone-boundary point k = (0.5, 0.5, 0)", "distance_to_the_next_valence_band_eV": 0.51}, "ground_state": {"method": "r²SCAN+rVV10", "program": "dft", "energy_above_hull_meV_per_atom": 25, "magnetic_order": "none"}, "run_times": {"this_property": ["r²SCAN+rVV10 single point with band energies, 6 runs (10 atoms, 36 k-points): from 14 s (bands at 63 k-points) to 31 s (bands at 257 k-points) on 16 vCPUs (Intel Xeon), summing to 2.0 min.", "BoltzTraP2, band interpolation and Boltzmann transport (10 atoms, 3 bands, 676 irreducible k-points): 26 s on 4 vCPUs (AMD EPYC).", "Together these used 33 vCPU-minutes."]}}